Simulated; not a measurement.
{"formula": "MgAl2Te4", "space_group": "I-4", "property": "surface energy and band edges", "of": {"face": "(0 0 1)", "terminations": ["half a plane of Al, with 2 Te at 1.34 Å beneath it as cut", "half a plane of Al, with 2 Te at 1.34 Å beneath it as cut"]}, "method": {"name": "r²SCAN+rVV10 on a slab, with HSE06 for the band edges that are marked so", "program": "dft", "known_error": "In our tests on ten faces, ionisation energies were on average 0.4 eV off in HSE06 and 0.8 in r²SCAN, and up to 1.1 and 1.7 too low (MgO), and seven faces' affinities 0.3 and 0.4 eV off on average, and up to 0.9 and 1.2; the surface energy is untested."}, "notes": ["The band edges given are the crystal's own.", "The surface stress is rough: in our test on one face of a metal, it went from 0.8 to 1.9 N/m with the mesh and the thickness.", "The cut leaves half of one plane on each side, and a face that ends in a whole plane can have very different values.", "The cut breaks 5.2 Al–Te (2.63 Å) bonds per nm², for the two new faces together.", "The slab's two sides end in the same planes, but their atoms may lie differently, so its energy and stress are their means, and any pair of numbers has one for each.", "The slab is bare and stoichiometric. A learned potential (PET-OMat) chose its cut and starting positions, from which r²SCAN+rVV10 relaxed it, with its middle held. A reconstruction may have been missed.", "The remaining notes are on the crystal's structure and ground state.", "The gap in r²SCAN+rVV10 is typically 20 to 30% too narrow, by our tests.", "With spin–orbit coupling a gap in r²SCAN+rVV10 is usually too narrow, so it needn't be nearer the real one than the gap without."], "caution": "Some of these results are doubtful; see the notes after them.", "structure": {"cell": {"a": 6.194, "c": 11.756}, "sites": [["Mg", "2a", 0, 0, 0], ["Al", "2b", 0, 0, 0.5], ["Al", "2c", 0, 0.5, 0.25], ["Te", "8g", 0.23, 0.2462, 0.6359]], "relaxed_in": "r²SCAN+rVV10", "starting_structure": "a calculated one, made by putting other elements into a structure from the Materials Project or the Crystallography Open Database and relaxing it with the learned potential PET-OMat", "slab": {"atoms": 56, "thickness_A": 23.5, "surface_cell": {"a": 8.76, "b": 8.76, "gamma": 90.0}}}, "values": {"mean_surface_energy_J_per_m2": 0.67, "ionisation_energy_eV": [6.66, 6.66], "electron_affinity_eV": [4.08, 4.08], "ionisation_energy_hse06_eV": [6.97, 6.97], "electron_affinity_hse06_eV": [4.04, 4.04], "work_function_eV": [5.17, 5.17], "mean_tensile_surface_stress_averaged_over_directions_N_per_m": 0.1, "outer_atoms_move_out_from_slab_middle_A": [{"Al": -2.72}, {"Al": -2.72}]}, "ground_state": {"method": "r²SCAN+rVV10", "program": "dft", "energy_above_hull_meV_per_atom": 0, "magnetic_order": "none"}, "notes_on_the_results": {"notes": ["Relaxing forms new Al–Te bonds of 2.75 Å in place of severed ones.", "It moves Al atoms by up to 2.7 Å, so the values are of a face that has rearranged, and may no longer end as it was cut.", "The slab has next to no gap, because its faces have states of their own or charge passes between them. Moments or a larger reconstruction could open a gap and lower the energy.", "HSE06 was run on a mesh that is coarse for a slab with no gap, so its band edges are less sure.", "The values leave out spin–orbit coupling, which takes the crystal's gap from 2.58 to 2.32 eV, and can move both band edges.", "The remaining notes are on the crystal's structure and ground state.", "Learned potentials relaxed some other structures of this formula and put them higher, and DFT didn't calculate them, so one may still be lower."]}, "run_times": {"this_property": ["The learned potential PET-OMat, first guess at the structure, which DFT may not use (7 atoms): 6 s on 4 vCPUs (AMD EPYC).", "The learned potential PET-OMat, screening and relaxations of candidate slabs, 5 runs (at most 128 atoms): from 59 s (1 face) to 4.3 min (13 faces) on 16 vCPUs (AMD EPYC), summing to 9.7 min.", "r²SCAN+rVV10 single point, 19 runs: from 26 s (28 atoms, 8 k-points, cell with vacuum) to 4.0 min (42 atoms, 49 k-points, cell with vacuum) on 16 vCPUs (Intel Xeon), summing to 29 min.", "r²SCAN+rVV10 single point, 6 runs: from 14 s (7 atoms, 54 k-points) to 42 s (28 atoms, 4 k-points, cell with vacuum) on 4 vCPUs (Intel Xeon), summing to 2.4 min.", "r²SCAN+rVV10 relaxation in a fixed cell, 5 runs (cell with vacuum): from 42 s (28 atoms, 6 k-points, 5 steps) to 4.3 min (56 atoms, 25 k-points, 6 steps) on 16 vCPUs (Intel Xeon), summing to 8.8 min.", "r²SCAN+rVV10 single point with band energies, 2 runs (cell with vacuum): 61 s (42 atoms, 8 k-points, bands at 14 k-points) and 5.4 min (56 atoms, 49 k-points, bands at 20 k-points) on 16 vCPUs (Intel Xeon).", "r²SCAN+rVV10 single point with band energies, 2 runs (7 atoms, bands at 1 k-point): 6 s (32 k-points) and 11 s (4×4×4 k-mesh) on 4 vCPUs (Intel Xeon).", "HSE06 single point with band energies (7 atoms, 4×4×4 k-mesh, bands at 3 k-points): 46 s on 16 vCPUs (Intel Xeon).", "HSE06 single point, 2 runs (cell with vacuum): 90 s (28 atoms, 4 k-points) and 7.0 min (42 atoms, 9 k-points) on 16 vCPUs (Intel Xeon).", "Together these used 17 vCPU-hours.", "These runs were for 6 cuts of its faces together."]}}